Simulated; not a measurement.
{"film": "amorphous In–Ga oxide (In:Ga = 2:1)", "defect": "a doubly ionised oxygen vacancy", "series": "Oxygen vacancies in whole cells of amorphous In–Ga–Zn oxides, from film to film", "method": "Plane-wave PAW DFT in our DFT code, at the one k-point (¼, ¼, ¼) and at the film's own fixed lattice. r²SCAN found the structures, with the middle of a smooth cutoff at 330 eV in the searches and then at 540 eV. HSE06, DD-PBE0 and HISS are single points at those structures, at 510 eV. DD-PBE0 has 1/ε∞ = 0.259 of exact exchange, by the film's calculated ε∞, and HISS is a double range-separated hybrid. An even number of electrons was relaxed without spin, and then tested for a lower magnetic state in r²SCAN, but not in the hybrids. \"HSE06, relaxed\" has each structure converged again in HSE06. The search alone was at the k-point (½, ½, ½). A site is named by the metals about its O in the perfect film. A vacancy's site is the O's place that is left over when all O are matched to those by the least movement. The vacancy was relaxed at every O, and again with each near O halfway into it. Further starts came from a learned potential, which relaxed nine hard shakes at every O, and annealed the 16 lowest sites for 16 ps at up to 900 K. The neutral vacancy was relaxed at every O and about the lowest ionised forms, with metals drawn together, but had no anneal of its own, which may raise the level. A neutral form counts only if it keeps its electrons, though one that gives them to the conduction band may lie lower. A minimum or a hop wasn't kept if its atoms that move over 0.5 Å (16 or more, for a neutral form) form a chain across the cell, and so join their own images. A glass can relax for good when it's disturbed. So at low or limiting minima the defect was undone and the film relaxed, and any gain of over 0.05 eV was added back there, and at each minimum that is nearer to that film than to the first. That test can miss a gain, so a low site may still owe some of its depth to one. It can also find a gain that a form hadn't taken, which puts that form too high. A vacancy's O was put back in its own place and in other holes, 24 of them for the lowest sites. A minimum's chain across the cell was counted from the first film. But once the search had ended, up to two refused minima of charge +2 were tested further, if they lay over 0.05 eV under the lowest and had no chain as counted from a film that had relaxed for good. Each was kept if it stayed that low after more tests for a gain, and also after allowing for its change against plain vacancies in a cell four times as large. A gain that those tests found was also added back at any kept minimum that is nearer to its film than to every earlier one. The table's energies are r²SCAN single points at 540 eV on the search's structures. An O's lowest minimum may also be one that the search for hops came upon, and the low sites were searched hardest. The cell's lowest were relaxed again at 540 eV. A linear fit of ours, of the hybrids' energies to interatomic distances, then picked any further minima of charge +2 that a hybrid might put under the lowest, and up to three of those were converged too. One was passed over if it lay in another relaxed film, or if its own or a neighbour's undoing showed a gain in r²SCAN, or by that fit one of over half its depth in a hybrid. No value is the fit's. A formation energy has the Fermi level at the same method's conduction edge, with the atoms at rest, counts O from ½O₂ and H from ½H₂, and has Kumagai and Oba's correction for a charge's images, as the mean over the cell's converged structures at that charge. The level is the Fermi level at which the lowest forms that were found at the two charges tie, wherever they lie in the cell. It's counted from that edge, so one in the gap is negative. Lengths, charges and harmonic wavenumbers are r²SCAN's. In, Ga and Zn count as bonded to O within 2.65, 2.35 and 2.5 Å, and to H within 2.45, 2.2 and 2.25. A bond to O is broken or made if it passes that by 0.15 Å on both sides.", "film's_making": "The film is modelled by 8 cubic, periodic and stoichiometric cells of 180 atoms, with no surface and no hydrogen of their own. A learned potential cooled each from a melt, at 10 K/ps from 1,900 to 700 K, at no pressure. r²SCAN relaxed the cells to zero pressure, though a cube keeps a shear stress of about 1 GPa, and aged them: it put a vacancy (neutral, and +2) or a proton at each O, or a hydride beside each metal atom, relaxed, undid that and relaxed again, and kept any form that was over 0.04 eV lower with no O–O or metal–metal bond. A wider search can still find lower ones. A sputtered or ALD film isn't made so, and its structure may differ.", "known_errors": "In six cells of different compositions, r²SCAN's search for the ionised vacancy went on with more starts at every O, about 65% more hops and a longer anneal at 1,000 K, which lowered the lowest site in two, by 0.05 and 0.15 eV (2 and 10% of the long-range barrier). None of those cells was of lowered density. A minimum that is nearer to several relaxed films than to the first takes the greatest of their gains, which may be too much. At the search's own sites every method takes r²SCAN's gain, which the lowest has in about a third of the cells. Some of a site's depth in a hybrid may be a gain of the film's that r²SCAN lacks. The remaining tests were of defects at single sites in such films. Forms in five compositions were relaxed again in cells eight times as large, in r²SCAN at the lower cutoff and with no new search. Some bare vacancies then gave their electrons to the band, and fell by 0.4 to 1.5 eV (30% of r²SCAN's gap or more), so the small cell can hold forms that a film wouldn't. They were all three neutral ones whose filled level lay within 0.3 eV of the conduction edge, three of 13 from there to 0.7, and seven of nine at +1 within 0.6, but none of 13 deeper forms. With electrons kept at the defect, 39 levels moved by 0.05 eV (root mean square; 4% of that gap), and 81 formation energies by 0.06, but 20 others, in which more than five atoms move over 0.5 Å, by 0.18 (15%). At the same structures, 16 r²SCAN levels differed in VASP by 0.04 eV, and 40 formation energies by 0.07 (root mean squares; 3 and 5% of the gap). From each method's conduction edge, 29 levels lay on average 0.57 eV higher in r²SCAN than in the RPA with G₀W₀'s edge, and 0.40 higher in HSE06 (19 and 14% of G₀W₀'s gap). DD-PBE0's and HISS's differed from the RPA's by 2 and 5% of it (root mean squares), though their gaps are 17% wider.", "lab_check": "We found no measured thermodynamic level or formation energy of this defect in an amorphous film, so those and their trends with composition are unchecked. In crystalline ZnO, each method makes the vacancy deep, with no stable +1 charge, as is observed. Its filled level's depth there was 32% (1.0 eV) less than its absorption peak's energy in HSE06, which misses our bar of 0.8 eV, and 9 to 11% less in DD-PBE0 and HISS. With no bar set, 53 neutral vacancies' filled levels in amorphous InGaZnO₄ were compared with the mean optical depths of states in two sorts of transistor, which were put down to vacancies only by comparison with DFT. On average HSE06's were 17 and 31% too shallow, DD-PBE0's 36 and 13% too deep, and HISS's within 15%. HSE06's gap of amorphous InGaZnO₄ is 21% under measured ones, and DD-PBE0's and HISS's are 8 to 9% over.", "cell": {"name": "cell 2", "atoms": "In48 Ga24 O108", "side_Å": 13.15, "film's_density_g/cm³": 6.44, "defects_per_cm³": "4e+20"}, "table_in_r²SCAN": {"columns": "the O that was taken out and its metals; after a plain relaxation, the O whose place is vacant, the furthest move of an atom in Å and the energy; and the energy of the lowest minimum that was found with the first O's place vacant. Energies are in eV, over the table's lowest.", "rows": ["72 InGa2 72 0.7 1.55 1.55", "73 In3Ga 84 2.9 0.96 2.89", "74 In2Ga 74 0.9 1.51 1.51", "75 In3 75 0.6 2.53 2.53", "76 In2Ga 76 1.2 1.85 1.57", "77 In4 77 0.6 1.16 1.07", "78 In3Ga 78 0.5 0.65 0.65", "79 InGa2 79 0.7 2.90 2.90", "80 In3Ga 80 0.8 1.95 1.95", "81 In2Ga2 81 1.2 1.10 0.78", "82 In2Ga2 82 0.9 1.25 1.25", "83 In2Ga 83 1.4 0.50 0.50", "84 In3Ga 84 0.8 0.96 0.96", "85 In2Ga 85 0.9 0.88 0.86", "86 In3Ga 86 0.8 1.76 1.54", "87 In3Ga 87 0.6 2.42 2.39", "88 InGa3 88 0.5 1.00 1.00", "89 In2Ga2 89 1.0 0.76 0.76", "90 In3Ga 160 2.1 0.29 none", "91 In2Ga 91 1.3 2.65 2.64", "92 In2Ga2 92 0.8 2.32 2.32", "93 In3Ga 93 1.1 1.31 1.31", "94 In3Ga 94 1.1 1.63 1.61", "95 In3 95 0.8 0.47 0.47", "96 In3 96 0.4 0.94 0.70", "97 In3 97 0.7 1.87 1.87", "98 In4 115 2.4 0.24 2.08", "99 In4 99 0.6 1.68 1.68", "100 Ga3 100 0.5 1.21 1.21", "101 In2Ga 101 0.9 1.35 1.35", "102 In2Ga2 102 0.8 1.68 1.29", "103 In4 103 1.5 1.33 1.33", "104 InGa2 104 0.8 0.78 0.78", "105 InGa2 102 2.8 1.57 none", "106 In3 106 0.7 2.29 2.29", "107 In3Ga 84 1.9 0.96 1.27", "108 In4 108 0.7 0.52 0.52", "109 In2Ga2 109 0.6 2.36 2.36", "110 In2Ga 110 1.1 0.52 0.44", "111 In3 111 0.8 2.19 2.19", "112 In2Ga 112 1.2 0.60 0.58", "113 InGa2 113 0.4 1.30 1.20", "114 In2Ga2 114 0.6 1.64 1.64", "115 In4 115 0.7 0.24 0.24", "116 In3Ga 116 0.9 2.09 2.09", "117 In3Ga 117 0.5 0.68 0.68", "118 In4 118 0.5 1.55 1.53", "119 In3 119 0.6 1.45 1.45", "120 In2Ga 120 0.9 1.75 1.42", "121 In3Ga 121 0.7 1.98 1.91", "122 In4 122 0.9 2.00 2.00", "123 In2Ga 123 1.4 1.33 1.33", "124 In3Ga 124 0.7 0.64 0.64", "125 In4Ga 125 0.7 1.65 1.65", "126 In2Ga 110 2.8 1.35 2.45", "127 InGa2 127 0.4 0.81 0.77", "128 In3Ga 128 0.7 1.23 0.65", "129 In4 78 2.4 0.65 none", "130 In3Ga 130 1.0 0.78 0.62", "131 In3Ga 131 0.6 2.78 2.78", "132 In2Ga2 132 0.8 1.86 1.53", "133 In2Ga 133 0.7 1.32 0.90", "134 In3Ga 134 1.0 2.06 2.06", "135 In4 135 0.7 1.83 1.81", "136 In3Ga 136 0.9 1.32 1.32", "137 In2Ga 137 0.5 0.82 0.19", "138 In2Ga2 138 0.7 1.63 1.52", "139 In3Ga 139 0.8 1.86 1.86", "140 In2Ga 133 2.3 1.32 1.23", "141 In3Ga 141 0.5 2.17 2.14", "142 In3Ga 142 0.6 1.57 1.47", "143 In3Ga 100 3.0 1.21 2.88", "144 In3Ga 144 0.8 1.03 0.87", "145 In3Ga 78 2.1 0.65 1.23", "146 In2Ga 146 0.5 0.96 0.86", "147 In2Ga2 147 1.5 1.10 0.92", "148 In2Ga2 148 1.1 1.49 1.49", "149 In4 149 0.7 1.08 1.08", "150 In4 160 2.7 0.29 none", "151 In3Ga 113 2.2 1.20 2.63", "152 In2Ga2 152 0.9 0.12 0.12", "153 In3Ga 153 0.8 2.54 2.50", "154 In2Ga2 154 1.1 1.91 1.91", "155 In2Ga2 155 1.0 0.05 0.00", "156 In2Ga 88 2.3 1.00 2.00", "157 InGa2 157 0.9 0.79 0.79", "158 In3Ga 119 2.5 1.45 2.87", "159 InGa2 159 1.1 1.09 1.09", "160 In3Ga 160 0.6 0.29 0.29", "161 In2Ga2 161 1.0 1.62 1.62", "162 In3 162 0.7 1.88 1.88", "163 InGa2 163 0.3 1.01 0.99", "164 In2Ga 164 0.7 1.72 1.43", "165 In3Ga 165 0.5 1.38 1.38", "166 In3 108 2.2 0.52 1.39", "167 In3Ga 167 0.8 2.54 2.54", "168 In5 168 0.7 1.22 1.22", "169 In3Ga 169 0.9 2.92 2.94", "170 InGa2 170 0.9 1.75 1.47", "171 In2Ga 171 1.0 1.00 0.99", "172 In3 172 1.2 0.79 0.79", "173 In2Ga 173 1.2 1.16 1.15", "174 InGa2 174 0.7 2.34 2.15", "175 In2Ga 175 0.5 2.46 2.46", "176 In2Ga 160 2.1 0.43 none", "177 In3Ga 177 0.7 1.80 1.71", "178 In3 128 2.1 1.23 1.22", "179 In2Ga 179 1.3 1.44 1.44"], "after_a_plain_relaxation": {"mean_eV": 1.37, "standard_deviation_eV": 0.66, "mean_by_metals_eV": {"In4": "1.05 at 12 sites", "In2Ga": "1.27 at 22 sites", "In2Ga2": "1.39 at 15 sites", "InGa2": "1.44 at 11 sites", "In3": "1.47 at 11 sites", "In3Ga": "1.49 at 33 sites"}}}, "cell's_gap_eV": {"r²SCAN": 1.54, "HSE06": 2.53, "DD-PBE0": 3.31, "HISS": 3.49, "HSE06, relaxed": 2.58}, "lowest_at_charge_+2": [{"site": "O 155 (In2Ga2)", "its_metals_in_the_perfect_film_(and_how_many_O_each_has)": "Ga at 1.86 Å (4 O), Ga at 2.05 Å (6 O), In at 2.17 Å (6 O), In at 2.44 Å (6 O)", "film's_change": {"furthest_move": "In by 1.03 Å", "move_over_0.5_Å": "1 In, 2 O and 1 Ga", "bonds_broken": "3 In–O and 2 Ga–O", "bonds_made": "4 In–O and 1 Ga–O"}, "atoms_within_3.5_Å_xyz": "O 0.78 1.65 0.39; In 1.62 0.61 -1.31; Ga -0.77 1.50 1.38; O 0.21 -1.01 -2.14; O -2.24 0.44 0.94; O 0.51 0.08 2.54; In 1.63 -1.46 1.42; Ga -0.76 -2.22 -1.15; O 2.48 -1.00 -0.34; O 0.35 -2.85 0.26; O -2.53 -1.91 -0.85; O -1.88 2.84 0.27", "formation_energy_eV": {"r²SCAN": 1.71, "HSE06": 1.66, "DD-PBE0": 2.34, "HISS": 2.49, "HSE06, relaxed": 1.7}, "notes": ["Converging it again in HSE06 moved an atom by 0.4 Å, to the same structure as another site, so the two count once in relaxed HSE06."]}, {"site": "O 155 (In2Ga2)", "its_metals_in_the_perfect_film_(and_how_many_O_each_has)": "Ga at 1.86 Å (4 O), Ga at 2.05 Å (6 O), In at 2.17 Å (6 O), In at 2.44 Å (6 O)", "film's_change": {"furthest_move": "In by 1.03 Å", "move_over_0.5_Å": "1 In, 2 O and 1 Ga", "bonds_broken": "3 In–O and 2 Ga–O", "bonds_made": "3 In–O and 1 Ga–O"}, "atoms_within_3.5_Å_xyz": "O 0.79 1.62 0.38; Ga -0.76 1.48 1.36; In 1.63 0.59 -1.33; O 0.21 -1.03 -2.15; O -2.23 0.41 0.92; O 0.53 0.05 2.52; In 1.65 -1.49 1.40; Ga -0.76 -2.24 -1.16; O 2.50 -1.02 -0.36; O 0.36 -2.87 0.24; O -2.52 -1.93 -0.85; O -1.86 2.81 0.26", "formation_energy_eV": {"r²SCAN": 1.72, "HSE06": 1.64, "DD-PBE0": 2.32, "HISS": 2.48, "HSE06, relaxed": 1.7}}], "lowest_at_charge_0,_from_228_starts": [{"site": "O 95 (In3)", "trapped_electrons": {"of_the_highest_filled_level": "In with 3 O has 22% (and gains 0.65 e), In with 4 O has 16% (and gains 0.49 e)", "closest_of_those_metals": "In–In at 2.94 Å, against 3.87 in the perfect film"}, "film's_change": {"furthest_move": "In by 0.65 Å", "move_over_0.5_Å": "1 In", "bonds_broken": "1 In–O", "bonds_made": "1 In–O"}, "atoms_within_3.5_Å_xyz": "In 0.02 -1.49 0.02; In -1.30 1.08 -0.54; O 0.23 -1.01 2.15; In 0.30 1.26 2.04; O 0.13 2.49 0.32; O 2.15 -1.82 -0.16; O 2.25 1.38 -1.30; O 2.46 0.57 1.87; O -3.15 0.07 0.13; O -1.20 1.62 -2.50; In 3.24 0.02 -0.05; O -1.70 -2.85 0.17", "formation_energy_eV": {"r²SCAN": 2.9, "HSE06": 2.66, "DD-PBE0": 2.7, "HISS": 3.12, "HSE06, relaxed": 2.67}}, {"site": "O 155 (In2Ga2)", "trapped_electrons": {"of_the_highest_filled_level": "In with 4 O has 28% (and gains 0.83 e), In with 5 O has 5% (and gains 0.13 e)", "closest_of_those_metals": "In–In at 3.41 Å, against 3.55 in the perfect film"}, "film's_change": {"furthest_move": "O by 1.22 Å", "move_over_0.5_Å": "5 O, 1 In and 1 Ga", "bonds_broken": "5 In–O and 2 Ga–O", "bonds_made": "6 In–O and 2 Ga–O"}, "atoms_within_3.5_Å_xyz": "O 0.82 1.59 0.42; In 1.65 0.56 -1.29; Ga -0.77 1.55 1.34; O -0.16 -2.18 0.56; O 0.20 -0.96 -2.12; O -2.24 0.47 0.91; Ga -0.85 -2.10 -1.11; In 1.60 -1.40 1.44; O 0.54 0.12 2.63; O 2.52 -1.04 -0.32; O -2.64 -1.86 -0.90; O -1.85 2.88 0.22; O -2.23 0.65 -2.60", "formation_energy_eV": {"r²SCAN": 2.89, "HSE06": 2.51, "DD-PBE0": 2.54, "HISS": 2.77, "HSE06, relaxed": 2.44}, "notes": ["Here, in r²SCAN, the highest filled level lies over the conduction edge or within 0.3 eV of it, so in a larger cell the band may take its electrons."]}], "level_(+2/0)_from_the_conduction_edge_eV": {"r²SCAN": 0.59, "HSE06": 0.44, "DD-PBE0": 0.11, "HISS": 0.15, "HSE06, relaxed": 0.37}, "methods_agree_on_its_sign": true, "notes": ["The defect was undone at 27 minima of charge +2, and the film gained under 0.05 eV at each."], "run_times": ["rough r²SCAN relaxations of a search, in our DFT code, 132 runs (179 atoms): 247 to 2,165 s each on 4 vCPUs (AMD EPYC, Intel Xeon).", "relaxations with a learned potential, and not DFT, 2 runs (179 atoms): 54 to 58 s each on one shared H100.", "anneals by molecular dynamics, and relaxations with a learned potential, and not DFT, 2 runs (179 atoms): 301 to 307 s each on one shared H100.", "r²SCAN single points at the search's sites, with the search for lower states, in our DFT code, 7 runs (179 atoms): 23 to 101 s each on one H100.", "r²SCAN relaxation and single point, in our DFT code, 10 runs (179 to 180 atoms): 262 to 468 s each on 8 vCPUs (AMD EPYC, Intel Xeon).", "single points in HSE06, DD-PBE0, HISS, with the search for lower states, in our DFT code, 20 runs (179 atoms): 41 to 64 s each on one H100.", "HSE06 relaxation and single point, in our DFT code, 9 runs (179 atoms): 24 to 46 s each on one H100.", "single points in HSE06, DD-PBE0, HISS, with the search for lower states, in our DFT code (180 atoms): 37 s on one H200.", "HSE06 relaxation and single point, in our DFT code (180 atoms): 24 s on one H200.", "rough r²SCAN relaxations of a search, in our DFT code (180 atoms): 46 s on 8 vCPUs (AMD EPYC).", "single points in r²SCAN, HSE06, DD-PBE0, HISS, with the search for lower states, in our DFT code (180 atoms): 130 s on one H200.", "single points in HSE06, with the search for lower states, in our DFT code (180 atoms): 37 s on one H200.", "the whole cell's rough r²SCAN force constants, by finite differences, in our DFT code, 19 runs (179 atoms): 140 to 216 s each on one H100.", "r²SCAN saddle search and single point, in our DFT code, 11 runs (179 atoms): 229 to 1,056 s each on 8 vCPUs (AMD EPYC, Intel Xeon).", "HSE06 saddle search and single point, in our DFT code, 10 runs (179 atoms): 29 to 53 s each on one H100.", "the molecule O₂ in each method, in our DFT code (2 atoms): 82 s on one H200."]}